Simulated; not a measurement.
{"formula": "La2YInO", "space_group": "P4/mmm", "property": "optical response and colour of a metal", "method": {"name": "r²SCAN+rVV10", "program": "dft", "known_error": "In our tests on 21 metals, its reflectance near 633 nm missed the measured one by 4 percentage points in the median, but by 19 to 28 in copper, TiN and AuAl₂, and in an earlier test by 38 in VN."}, "notes": ["The spectrum is that of independent particles, without local fields or spin–orbit coupling. The free electrons' damping isn't calculated, but taken as 0.1 eV. The transitions between bands are smeared by 0.1 eV, and their lifetimes, which would smooth peaks and dips, are left out.", "A reflectance is a flat surface's at normal incidence, and the colour is that of its mirror reflection in daylight. They and ε are means over polarisations. The film is free-standing and has that mean ε, and the sunlight is AM1.5G. The sphere is far smaller than the wavelength, and a value for a range is a mean over photon energy.", "r²SCAN+rVV10 misplaces the f levels of La, so the transitions from or to them are unreliable.", "The lowest plasmon is taken as the first energy at which ε₁ rises through zero with an ε₂ under 2, or under 5 if that zero is sharp. The strongest peak of energy loss can lie far higher. Over 8 eV ε₁ often grazes zero, so the plasmon can be many eV wide, and another zero could have counted. Its energy hasn't been tested against measurement."], "structure": {"cell": {"a": 5.081, "c": 4.764}, "sites": [["La", "2e", 0, 0.5, 0.5], ["Y", "1a", 0, 0, 0], ["In", "1c", 0.5, 0.5, 0], ["O", "1b", 0, 0, 0.5]], "relaxed_in": "r²SCAN+rVV10", "starting_structure": "a calculated one from the Alexandria database"}, "values": {"unscreened_plasma_energy_of_free_electrons_eV": 3.74, "polarisation_of_plasmon_and_onset": "none, as they are those of the mean ε", "lowest_plasmon_eV": 12.58, "interband_onset_eV": null, "reflectance_percent": {"450 nm": 52, "550 nm": 55, "633 nm": 61, "650 nm": 62}, "permittivity_at_633_nm": {"ε1": -7.4, "ε2": 18}, "interband_ε2": {"0.5 eV": 18, "0.75 eV": 28, "1 eV": 23, "1.25 eV": 25, "1.5 eV": 33, "2 eV": 17, "3 eV": 8.9, "5 eV": 5.3}, "plasmonic_quality_−ε1/ε2_at_633_nm": 0.41, "colour_CIELAB": {"L*": 79, "a*": 3, "b*": 4, "C*": 6}, "sunlight_absorbed_by_an_opaque_piece_percent": 43, "daylight_through_a_10_nm_film_percent": 30, "width_of_hyperbolic_range_eV": 0.0, "absorption_of_a_small_sphere_in_water_um2_per_um3": {"400 to 700 nm": 21, "700 to 1350 nm": 4.7}, "mean_interband_ε2_from_800_to_2500_nm": 26}, "ground_state": {"method": "r²SCAN+rVV10", "program": "dft", "energy_above_hull_meV_per_atom": 28, "magnetic_order": "none"}, "notes_on_the_results": {"notes": ["The free electrons' plasma energy is 3.74 eV (3.8 across c and 3.7 along c). The mean ε₁ first rises through zero at 0.64 eV, but with an ε₂ of 32 that is too damped to count as a plasmon. The lowest zero that is sharp, or has little loss, is the plasmon at 12.58 eV.", "Up to 8 eV, the mean ε₂ of the transitions between bands has local peaks of 28 at 0.8 eV, 33 at 1.5 eV and 7.5 at 5.4 eV. It is already over 1 at 0.3 eV, the lowest energy that is looked at, so no onset is given. A clear window, in which it stays under 1 just above the plasmon, is looked for only where the plasmon lies under 5 eV.", "The absorption of a small sphere of it in water has no strong, clear peak between 0.5 and 5 eV, but rises to 65 μm² per μm³ by 5 eV. The sphere's plasmon needs ε₁ near −3.5 and a small ε₂.", "From 4.60 eV to 5.00 eV, ε₁ is negative for one polarisation and positive for another, and that is the widest of several such stretches. But to count as hyperbolic it has to be larger in size than ε₂ in both, and no such range is 0.05 eV wide. Within that stretch it comes nearest at 4.72 eV, where ε is −0.71 + 5.7i across c and 1.2 + 4.7i along c."]}, "run_times": {"this_property": ["r²SCAN+rVV10 single point with independent-particle optics (5 atoms, 490 k-points, 245-point k-mesh for the optics, 91 bands, k·p interpolation between the k-points): 35 s on 4 vCPUs (AMD EPYC)."]}}